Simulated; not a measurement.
{"series": "The W vacancy on W5Si3 (W5Si3 type)", "what_changes": "the face", "about": "These values are gathered from the members' own records, and the series may have further members that aren't given here. A pair of members is compared in the methods that have both. The methods disagree on it if two put it in opposite orders, each by more than any stated margin, and it's otherwise too close to tell if one is within that margin. Signs are counted likewise. A percentage is null where the mean size is within the margin. Agreement between methods doesn't show that they're right.", "quantities": [{"quantity": "its migration barrier in the easiest direction, in eV", "methods_and_checks": ["Plane-wave DFT, on the structures of each member's meta-GGA, which began from a learned potential's search. PBEsol and RPBE are single points. A migration barrier is the highest saddle of the lowest route found on which the defect advances without end, over the lowest form that has the same atoms, which needn't lie on that route. The faces are bare and relaxed, and are ideal cuts unless a note says otherwise. A plane's energy here is the mean of an ideal cut's two sides, so a single face of another plane can be lower. This method missed its lab check. The main method differed from 11 measured barriers of a metal's own adatom, on faces of Al, Cu, Ir, Rh and W, by 22% on average (9 too high), and gave no value for 1 more. Our limit for passing is 20%. Vacancies, formation energies and compounds' faces are unchecked."], "members": [{"member": "(100)"}, {"member": "(101)"}, {"member": "(110)"}, {"member": "(110), in a rearranged cut"}]}, {"quantity": "its activation energy in the easiest direction, with its effective formation from the bulk at the exact composition, in eV", "methods_and_checks": ["Plane-wave DFT, on the structures of each member's meta-GGA, which began from a learned potential's search. PBEsol and RPBE are single points. A migration barrier is the highest saddle of the lowest route found on which the defect advances without end, over the lowest form that has the same atoms, which needn't lie on that route. The faces are bare and relaxed, and are ideal cuts unless a note says otherwise. A plane's energy here is the mean of an ideal cut's two sides, so a single face of another plane can be lower. This method missed its lab check. The main method differed from 11 measured barriers of a metal's own adatom, on faces of Al, Cu, Ir, Rh and W, by 22% on average (9 too high), and gave no value for 1 more. Our limit for passing is 20%. Vacancies, formation energies and compounds' faces are unchecked."], "members": [{"member": "(100)"}, {"member": "(101)"}, {"member": "(110)"}, {"member": "(110), in a rearranged cut"}]}]}